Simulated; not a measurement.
{"material": "amorphous As₃₈In₁₂Te₅₀", "nominal_atomic_percent": {"As": 38.0, "In": 12.0, "Te": 50.0}, "how_its_cells_were_made": "A learned potential (a NEP) cooled 6 melts of about 100 atoms (starting temperature 1200 K) at 0.7 K/ps, under 0.3 GPa, and another, PET-MAD, annealed them. VASP, in r²SCAN+rVV10 without spin, then relaxed each glass's atoms and volume at 0 K. The melts were cooled under a load, which was chosen to bring six trial glasses near their measured densities. So fast a quench leaves more disorder than a real glass has, and the composition may really crystallise or unmix.", "cell": "Number 2 of 6. One cell's values scatter about the glass's.", "atoms_in_the_cell": {"As": 38, "In": 12, "Te": 50}, "structure": {"method": "A learned potential's quench, last relaxed in r²SCAN+rVV10 by our DFT code.", "cubic_cell_side_angstrom": 14.75, "positions_angstrom": {"As": [[6.14, 12.27, 9.98], [3.16, 7.69, 2.28], [5.67, 6.62, 6.03], [8.5, 13.44, 8.25], [12.25, 7.52, 11.3], [6.25, 13.0, 6.16], [11.74, 1.77, 13.11], [6.35, 1.32, 9.89], [8.2, 1.14, 8.3], [10.88, 4.65, 12.81], [11.44, 5.89, 8.11], [5.81, 2.05, 13.36], [13.84, 2.83, 13.93], [7.02, 0.85, 0.42], [6.8, 13.45, 12.03], [5.94, 5.2, 10.23], [9.68, 5.23, 9.78], [10.1, 13.24, 6.36], [4.99, 3.85, 0.13], [3.71, 1.44, 3.09], [8.09, 14.27, 3.04], [4.56, 13.65, 13.07], [0.04, 3.37, 11.71], [7.71, 6.5, 8.99], [9.11, 4.05, 14.45], [2.35, 14.06, 6.37], [8.01, 11.63, 13.14], [9.26, 1.13, 4.59], [7.56, 5.25, 6.88], [8.28, 12.54, 4.77], [4.44, 10.57, 10.66], [6.14, 8.89, 11.53], [3.73, 5.58, 7.12], [11.56, 8.22, 9.03], [0.18, 10.26, 2.78], [3.67, 11.34, 12.86], [13.22, 5.14, 9.66], [9.95, 6.71, 11.79]], "In": [[7.28, 6.88, 2.31], [7.89, 9.25, 5.68], [0.54, 14.35, 12.99], [3.57, 10.44, 5.46], [11.8, 3.89, 4.65], [1.88, 5.73, 10.46], [12.56, 9.73, 0.06], [13.44, 1.04, 5.96], [9.7, 10.61, 2.52], [0.69, 4.32, 3.89], [13.76, 11.79, 7.45], [0.13, 9.95, 11.01]], "Te": [[5.63, 13.36, 0.7], [13.53, 5.99, 5.18], [8.4, 10.17, 10.92], [14.03, 9.05, 8.31], [13.65, 2.14, 3.31], [4.23, 7.03, 9.25], [10.2, 13.31, 10.28], [12.72, 13.82, 9.11], [10.32, 10.64, 6.78], [11.28, 2.43, 7.02], [1.98, 11.71, 7.52], [2.07, 9.8, 1.05], [12.54, 14.02, 13.37], [4.59, 12.65, 4.07], [10.14, 13.28, 1.74], [6.07, 9.97, 13.94], [6.43, 6.07, 14.35], [2.21, 8.13, 4.7], [2.35, 2.1, 0.95], [7.0, 9.63, 2.98], [0.68, 0.67, 7.89], [0.57, 5.25, 8.06], [12.2, 10.14, 12.01], [12.97, 2.57, 9.95], [12.91, 5.28, 14.3], [13.41, 8.11, 2.22], [11.67, 9.49, 4.27], [10.04, 6.56, 1.69], [2.9, 2.93, 5.1], [10.64, 2.16, 0.75], [3.13, 4.52, 12.77], [8.06, 2.82, 12.28], [5.39, 5.42, 3.74], [1.54, 12.36, 11.2], [13.72, 12.03, 1.12], [0.97, 7.65, 12.38], [5.87, 10.38, 7.24], [1.95, 1.61, 11.55], [6.98, 1.3, 5.93], [1.12, 13.52, 4.08], [9.78, 8.88, 0.16], [5.03, 3.43, 8.46], [9.21, 3.57, 3.56], [6.13, 2.5, 2.36], [4.51, 14.29, 9.34], [13.25, 13.1, 4.91], [1.7, 5.54, 1.55], [1.9, 14.06, 0.66], [3.81, 7.22, 13.48], [9.29, 6.86, 5.71]]}}, "density": {"method": "The volume that VASP's r²SCAN+rVV10 gave after the learned potential's quench.", "known_error": "It was about 4% under the measured density in 32 chalcogenide glasses and films.", "g_per_cm3": 5.49}, "thermal_conductivity": {"method": "Calculated by the harmonic theory of Allen and Feldman, in r²SCAN+rVV10 without spin, by our plane-wave PAW DFT code. That relaxed the cell's atoms again at its volume, to 0.003 eV/Å, and found its force constants by perturbation theory, at 300 eV and Γ. They were interpolated to 4×4×4 wavevectors, with the long-ranged forces of the Born charges. A mode's diffusivity sums its couplings to the others by the heat flux, and we gave that sum's delta function a Gaussian's standard deviation of 0.33 meV, which is four spacings of the lower half of the modes. The modes have Bose–Einstein statistics, and the structure is frozen at every temperature. Anharmonicity, the long free paths of sound waves, any electrons' heat and a film's interfaces are left out.", "known_error": "It usually reads low, and it failed its check on changes. For about 35 chalcogenide glasses and films at room temperature, it gave a median of about 0.75 of the measured value, and 0.6 to 1.15 for eight in ten. Most bulk selenides read about 0.7, as did Ge₂Sb₂Te₅, the best-measured film, while one laboratory's films and two Te-rich glasses mostly read high. It followed the changes among bulk Ge–Ga–Se glasses, but among like tellurides it did worse than assuming none. Other temperatures are unchecked, and many such glasses soften or crystallise below 600 K.", "at_300_k_w_per_m_k": 0.126, "along_x_y_and_z_at_300_k_w_per_m_k": [0.126, 0.127, 0.124], "by_temperature_w_per_m_k": {"100 K": 0.118, "150 K": 0.122, "200 K": 0.124, "250 K": 0.125, "300 K": 0.126, "400 K": 0.126, "500 K": 0.127, "600 K": 0.127}}, "dielectric_response": {"method": "Perturbation theory in r²SCAN+rVV10 by our DFT code, on one shifted k-point, with the ions' part from the harmonic modes at Γ. One soft mode can dominate that part in a cell.", "known_error": "These weren't checked against measurements, and defect levels in a quenched cell's gap can inflate them. In 99 chalcogenide cells the electronic constant was a median 6% above that of a method in VASP, and the static one 9%. In this cell, the program warned that the k-points may be too few for this response.", "electronic_dielectric_constant": 16.0, "static_dielectric_constant": 25.2, "mean_born_charges_e": {"As": 0.71, "In": 2.88, "Te": -1.23}}, "run_times": ["r²SCAN+rVV10 relaxation, perturbation theory with a field and Allen–Feldman sums in our DFT code (100 atoms): 1,126 s on 16 vCPUs (AMD EPYC)."]}